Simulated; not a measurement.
{"formula": "Tl2TeOF4", "space_group": "Cmcm", "property": "electric field gradients and quadrupole couplings", "method": {"name": "r²SCAN+rVV10", "program": "dft", "known_error": "In our tests on 74 crystals, 83 quadrupole couplings of various elements lay typically 10% from the measured ones, and within 25% four times in five, though small ones can be far off."}, "notes": ["The gradients are for atoms at rest. Vzz is the tensor's principal value of largest size. A coupling is the size of eQVzz/h, for the isotope's tabulated quadrupole moment Q (Stone, IAEA, INDC(NDS)-0833, 2021). A site's number counts its element's sites in the structure's order.", "Spin–orbit coupling is left out, which can move the gradients at and beside Tl and Te. In our tests it moved some heavy elements' by next to nothing, and Bi's in Bi₂Se₃ by over half.", "We haven't compared a gradient at Tl1 and Tl2 with measurement, so the known error doesn't cover it.", "The remaining notes are on the crystal's structure and ground state.", "The gap of a halide in r²SCAN+rVV10 is typically 25 to 35% too narrow, by our tests.", "With spin–orbit coupling a gap in r²SCAN+rVV10 is usually too narrow, so it needn't be nearer the real one than the gap without."], "structure": {"cell": {"a": 6.732, "b": 13.247, "c": 6.534}, "sites": [["Tl", "4c", 0, 0.0685, 0.25], ["Tl", "4c", 0, 0.7513, 0.25], ["Te", "4c", 0, 0.3934, 0.25], ["O", "4c", 0, 0.2567, 0.25], ["F", "16h", 0.2158, 0.3858, 0.025]], "relaxed_in": "r²SCAN+rVV10", "starting_structure": "a calculated one, made by putting other elements into a structure from the Materials Project or the Crystallography Open Database and relaxing it with the learned potential PET-OMat"}, "values": {"sites": {"Tl1": {"Vzz_1e21_V_per_m2": -9.88, "asymmetry": 0.15}, "Tl2": {"Vzz_1e21_V_per_m2": 3.69, "asymmetry": 0.45}, "Te": {"Vzz_1e21_V_per_m2": -77.5, "asymmetry": 0.0}, "O": {"Vzz_1e21_V_per_m2": 13.3, "asymmetry": 0.01, "Vzz_axis": "along b (towards a neighbouring Te)", "isotope": "17O", "quadrupole_coupling_size_MHz": 8.25, "highest_NQR_line_MHz": 2.48}, "F": {"Vzz_1e21_V_per_m2": 9.91, "asymmetry": 0.34}}}, "ground_state": {"method": "r²SCAN+rVV10", "program": "dft", "energy_above_hull_meV_per_atom": 12, "magnetic_order": "none"}, "notes_on_the_results": {"notes": ["By Löwdin's projections, O's p orbital along the axis of Vzz holds 1.42 electrons, and the two across it 1.79 each on average. These counts move charge from anions to cations, so they compare only between sites with like neighbours, and to about 0.03 electron. In our tests such counts followed large changes of a gradient, but not always those of about 10%."]}, "run_times": {"this_property": ["r²SCAN+rVV10 single point with electric field gradients (16 atoms, 128 k-points): 52 s on 4 vCPUs (Intel Xeon).", "r²SCAN+rVV10 single point (16 atoms, 128 k-points): 59 s on 4 vCPUs (Intel Xeon).", "Together these used 7.4 vCPU-minutes."]}}